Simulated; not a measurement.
{"formula": "Zr4ON", "space_group": "C2/c", "property": "Bader charges", "method": {"name": "r²SCAN, with Bader's analysis of the density", "program": "our DFT code", "known_error": "In our tests on over 100 crystals, our DFT code's and VASP's mean charges of an element differed by 0.01 e in the median, and by about 0.3 e at most, in perchlorates, where our DFT code's match a calculation with all the electrons."}, "notes": ["Sites are numbered by element in the order of the structure's list, and are given only where an element's atoms differ by 0.05 e or more.", "A Bader charge is not an oxidation state: in a salt it's usually smaller, and in an alloy it also counts how the atoms share the space.", "Our own script averages the atoms' charges, and gives any maximum of the density on a bond between two like atoms of a non-metal or metalloid to those atoms.", "Electrons between the atoms, as in an electride, count as an atom's unless the density has a maximum there."], "structure": {"cell": {"a": 6.541, "b": 13.012, "c": 5.589, "beta": 125.64}, "sites": [["Zr", "8f", 0.2409, 0.0591, 0.2425], ["Zr", "8f", 0.2502, 0.1859, 0.7458], ["O", "4e", 0, 0.4413, 0.25], ["N", "4e", 0, 0.9357, 0.25]], "relaxed_in": "r²SCAN", "starting_structure": "a calculated one from the Alexandria database"}, "values": {"mean_charges_e": {"Zr": 0.89, "O": -1.52, "N": -2.03}, "charges_of_unlike_sites_e": {"Zr1": 1.23, "Zr2": 0.54}, "mean_basin_volumes_Å3": {"Zr": 18.4, "O": 10.8, "N": 12.4}}, "ground_state": {"method": "r²SCAN", "program": "our DFT code", "energy_above_hull_meV_per_atom": 127, "magnetic_order": "none"}, "notes_on_the_results": {"notes": ["The remaining notes are on the crystal's structure and ground state.", "Another structure of this formula, one from Alexandria in space group I4_1md, lies 106 meV per atom below the crystal."]}, "run_times": {"this_property": ["Our DFT code, r²SCAN single point with Bader charges (12 atoms, 480 k-points): 17 s on 16 vCPUs (AMD EPYC)."]}}